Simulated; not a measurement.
{"formula": "Ni2CuSn", "space_group": "Fm-3m", "property": "Bader charges", "method": {"name": "r²SCAN, with Bader's analysis of the density", "program": "our DFT code", "known_error": "In our tests on over 100 crystals, our DFT code's and VASP's mean charges of an element differed by 0.01 e in the median, and by about 0.3 e at most, in perchlorates, where our DFT code's match a calculation with all the electrons."}, "notes": ["A Bader charge is not an oxidation state: in a salt it's usually smaller, and in an alloy it also counts how the atoms share the space.", "Our own script averages the atoms' charges, and gives any maximum of the density on a bond between two like atoms of a non-metal or metalloid to those atoms.", "Electrons between the atoms, as in an electride, count as an atom's unless the density has a maximum there.", "The values leave out spin–orbit coupling.", "The remaining notes are on the crystal's structure and ground state.", "A real form can lie above another if it is made at high pressure or temperature. DFT can also misrank two forms, as r²SCAN puts rutile above anatase, and hcp Co above bcc."], "structure": {"cell": {"a": 5.916}, "sites": [["Ni", "8c", 0.25, 0.25, 0.25], ["Cu", "4a", 0, 0, 0], ["Sn", "4b", 0.5, 0.5, 0.5]], "relaxed_in": "r²SCAN", "starting_structure": "a measured one from the Crystallography Open Database"}, "values": {"mean_charges_e": {"Ni": -0.23, "Cu": 0.03, "Sn": 0.43}, "mean_basin_volumes_Å3": {"Ni": 12.2, "Cu": 11.7, "Sn": 15.8}}, "ground_state": {"method": "r²SCAN", "program": "our DFT code", "energy_above_hull_meV_per_atom": 39, "magnetic_order": "none"}, "notes_on_the_results": {"notes": ["The remaining notes are on the crystal's structure and ground state.", "Another structure of this formula, one from Alexandria in space group Pmmn, lies 7 meV per atom below the crystal."]}, "run_times": {"this_property": ["Our DFT code, r²SCAN single point with Bader charges (4 atoms, 16×16×16 k-mesh): 12 s on 4 vCPUs (AMD EPYC)."]}}